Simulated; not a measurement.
{"formula": "Pb2IrO6", "space_group": "Pnnm", "property": "relaxed structure and formation energy", "method": {"name": "r²SCAN", "program": "The DFT code, and the DFT code for spin–orbit coupling, in r²SCAN's locally collinear form", "known_error": "On oxides and halides in our tests, it missed measured formation enthalpies by 0.07 eV per atom and volumes by 1% on average. Its competing phases and elements may have used any of our builds. Put on one zero, their energies agreed within 0.13 meV per atom in nine of ten, but about one magnetic run in fifty ended in another state."}, "notes": ["A learned potential took the relaxation's first steps, and DFT finished it. No distortion of lower symmetry was looked for, except any that an order of spins or orbitals brings, so the crystal may be unstable against one.", "The hull is built from a list of measured and predicted phases of these elements, in the same method. Most of those were relaxed by a learned potential and then loosely by DFT, which in a few left the potential's cell as it was.", "In our tests the cohesive energies of 22 transition metals missed by 0.4 eV per atom on average, and a compound carries its elements' errors in proportion.", "Without spin–orbit coupling, which lowers free atoms of Tl, Pb, Bi and Po, the cohesive energy is too high.", "A label such as O1 counts that element's sites, in the structure's order.", "The formation energy is relative to fcc Pb, fcc Ir and O₂ molecules.", "Our list of phases has no other structure of this formula, so none was compared.", "Without a U, r²SCAN can turn an insulating oxide or halide with moments into a metal.", "The magnetic orders were compared without spin–orbit coupling, which is strong on Ir, and can change which is lowest.", "r²SCAN can give a metal moments that are too large, or that the real one lacks, and can choose the wrong order."], "caution": "Some of these results are doubtful; see the notes after them.", "values": {"formation_energy_eV_per_atom": -0.965, "energy_above_hull_meV_per_atom": 31, "cohesive_energy_eV_per_atom": 4.28, "band_gap_eV": 0.0, "states_at_fermi_level_per_eV_per_atom": 0.11, "unenhanced_sommerfeld_coefficient_mJ_per_K2_per_mol_of_atoms": 0.25, "density_g_per_cm3": 9.11, "volume_Å3_per_atom": 14.24, "magnetic_order": "antiferromagnetic", "kind_of_order_is_decided_in_this_method": false, "net_moment_μB_per_formula_unit": 0.0, "formation_energy_with_spin_orbit_eV_per_atom": -0.912, "band_gap_with_spin_orbit_eV": 0.0, "states_at_fermi_level_with_spin_orbit_per_eV_per_atom": null, "dimensions_of_bonding": 3, "is_polar": false, "nearest_neighbours_Å": {"Ir–O": 1.95, "Pb–O": 2.2}, "neighbours": {"Pb": "6 O (2 at 2.20, 2 at 2.26 and 2 at 2.28 Å) [PbO₆ octahedron, angles 70 to 102°]", "Ir": "6 O (4 at 1.95 and 2 at 1.97 Å) [IrO₆ octahedron, angles 84 to 96°]", "O1": "1 Ir at 1.97 Å and 2 Pb at 2.28 Å", "O2": "1 Ir at 1.95 Å and 2 Pb at 2.20 and 2.26 Å"}, "shortest_distances_of_other_pairs_Å": {"Pb–Ir": 3.31, "Pb–Pb": 3.4}, "lowest_mixture_of_other_formulas": [{"formula": "Pb2Ir2O7", "space_group": "Fd-3m", "share_of_atoms": 0.611, "formation_energy_eV_per_atom": -1.102, "structure_is_from": "the Materials Project"}, {"formula": "PbO2", "space_group": "P4_2/mnm", "share_of_atoms": 0.333, "formation_energy_eV_per_atom": -0.964, "structure_is_from": "the Materials Project"}, {"formula": "O2", "space_group": "C2/m", "share_of_atoms": 0.056, "formation_energy_eV_per_atom": -0.028, "structure_is_from": "the Materials Project"}], "energy_above_that_mixture_meV_per_atom": 31}, "structure": {"cell": {"a": 5.051, "b": 5.683, "c": 8.927}, "sites": [["Pb", "4e", 0, 0, 0.1906], ["Ir", "2c", 0, 0.5, 0], ["O", "4g", 0.197, 0.1999, 0], ["O", "8h", 0.2093, 0.6532, 0.1548]], "relaxed_in": "r²SCAN", "before_relaxation": {"source": "a calculated one from the Alexandria database", "space_group": "Pnnm", "cell": {"a": 5.227, "b": 5.754, "c": 9.083}, "sites": [["Pb", "4e", 0, 0, 0.1922], ["Ir", "2c", 0, 0.5, 0], ["O", "4g", 0.1934, 0.2048, 0], ["O", "8h", 0.2063, 0.6507, 0.1529]]}}, "notes_on_the_results": {"notes": ["The values with spin–orbit coupling rest on a further run, with no atom moved and the spins started along c. All the others leave it out. In our tests on four compounds of Pb, formation energies lay 0.12 eV per atom below measured enthalpies on average without the coupling, and 0.03 below with it. The states vary steeply with energy near the Fermi level, so their average can be far from the density at that level itself.", "The states at the Fermi level are averaged over about 0.1 eV. Its bands overlap so little that this average may be what gives it most of them, so they and the Sommerfeld coefficient are only rough.", "Through its 6 O, Pb shares edges with 1 Pb and 2 Ir, and corners with 4 Pb (Pb–O–Pb 125°) and 2 Ir. Through its 6 O, Ir shares edges with 4 Pb, and corners with 4 Pb.", "The relaxed crystal is itself among the listed phases, one from Alexandria.", "The magnetic order is undecided, since the lowest states are too close to rank with confidence.", "It has no gap, as the valence and conduction bands overlap, by at least 0.09 eV.", "With spin–orbit coupling it has no gap, as the valence and conduction bands overlap by at least 0.14 eV. Without it there is none, as they overlap by at least 0.09 eV. The two overlaps come from different k-points, so a change in them needn't all be the coupling's.", "With spin–orbit coupling, Ir's spin density can point many ways within each atom, and r²SCAN has no unique form for that. The run with it takes the locally collinear form, which follows the spin's direction at each point. The gap and Ir's spin can depend strongly on that choice, and on the code. The projected form, which is the DFT code's default and takes only the spin along one axis, tends to give narrower gaps, and the multicollinear form wider ones. None is known to be the most accurate. We haven't tested this form's energies or densities of states against another code.", "No value is given for the states at the Fermi level with spin–orbit coupling, since the states vary too steeply with energy there for an average to describe them."]}, "run_times": {"relaxation_and_ground_state": ["The learned potential PET-MAD, first guess at the structure, which DFT may not use (18 atoms): 11 s on 4 vCPUs (AMD EPYC).", "r²SCAN single point, 13 runs: from 12 s (18 atoms, 120 k-points, light settings) to 78 s (36 atoms, 60 k-points, spin-polarised, light settings) on 4 vCPUs, summing to 9.2 min.", "r²SCAN single point (36 atoms, 192 k-points, spin-polarised): 4 s on one H100 GPU.", "r²SCAN relaxation (18 atoms, 150 k-points, spin-polarised, 7 steps): 6 s on one H100 GPU.", "r²SCAN single point with band energies, 2 runs (36 atoms, 192 k-points, spin-polarised): 42 s (bands at 49 k-points) and 2.5 min (bands at 161 k-points) on 16 vCPUs.", "r²SCAN single point with band energies (36 atoms, 48 k-points, bands at 13 k-points, with the density of states on a finer mesh, spin-polarised): 2.3 min on 16 vCPUs (Intel Xeon).", "r²SCAN+SOC single point with band energies (36 atoms, 48 k-points, bands at 13 k-points, with a search for the band edges over many further k-points, with the density of states on a finer mesh): 23 min on 16 vCPUs (Intel Xeon).", "Together these used 8.1 vCPU-hours and 10 s of an H100."]}}